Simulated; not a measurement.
{"formula": "MgNiF6", "space_group": "R-3", "property": "electric field gradients and quadrupole couplings", "method": {"name": "r²SCAN+U (U = 2.4 eV on Ni)", "program": "our DFT code", "known_error": "In our tests on 74 crystals, none a known magnet or with a U, 83 quadrupole couplings lay typically 10% from the measured ones, but small ones can be far off, and in four salts with nearly degenerate d orbitals Fe's Mössbauer splittings were mostly 1.6 to 3 times too large."}, "notes": ["The gradients are for atoms at rest. Vzz is the tensor's principal value of largest size. A coupling is the size of eQVzz/h, for the isotope's tabulated quadrupole moment Q (Stone, IAEA, INDC(NDS)-0833, 2021).", "The gradient at Ni is less sure than the known error says. In our repeats of gradients over 0.3 × 10²¹ V/m² that passed our other checks, our DFT code's and VASP's sizes differed by over a quarter at 17 of 48 sites of Ni and 12 of 44 of Ir, against 4% of all others.", "The remaining notes are on the crystal's structure and ground state.", "In a compound of low-spin Fe, Co or Ni without moments, the gap in r²SCAN+U can be too wide as well as too narrow."], "values": {"sites": {"Mg": {"Vzz_1e21_V_per_m2": -0.155, "asymmetry": 0.0, "Vzz_axis": "along c", "isotope": "25Mg", "quadrupole_coupling_size_MHz": 0.748, "highest_NQR_line_MHz": 0.224}, "Ni": {"Vzz_1e21_V_per_m2": 0.26, "asymmetry": 0.0, "isotope": "61Ni", "quadrupole_coupling_size_MHz": 1.02, "highest_NQR_line_MHz": 0.51}, "F": {"Vzz_1e21_V_per_m2": 22.9, "asymmetry": 0.14}}}, "structure": {"cell": {"a": 4.831, "c": 13.021}, "sites": [["Mg", "3a", 0, 0, 0], ["Ni", "3b", 0, 0, 0.5], ["F", "18f", 0.0193, 0.3086, 0.5789]], "relaxed_in": "r²SCAN+U (U = 2.4 eV on Ni)", "starting_structure": "a calculated one from the Materials Project"}, "ground_state": {"method": "r²SCAN+U", "program": "our DFT code", "energy_above_hull_meV_per_atom": 0, "magnetic_order": "none"}, "run_times": {"this_property": ["Our DFT code, r²SCAN+U single point with electric field gradients (8 atoms, 448 k-points): 9 s on 4 vCPUs (AMD EPYC)."]}}